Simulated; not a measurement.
{"formula": "La6Mg23Sb", "space_group": "Fm-3m", "property": "surface energy and work function", "of": {"face": "(1 1 1)", "terminations": ["3 Mg, with Mg at 0.92 Å beneath it as cut", "3 La, with 3 Mg at 0.38 Å beneath it as cut"]}, "method": {"name": "r²SCAN on a slab", "program": "dft", "known_error": "In our r²SCAN tests, work functions were 0.2 eV too low on average and up to 0.7 (37 faces of 16 crystals), and five elements' mean surface energies within 21% of measurement; compounds' are untested."}, "notes": ["The surface stress is rough: in our test on one face of a metal, it went from 0.8 to 1.9 N/m with the mesh and the thickness.", "The slab's two sides differ, so its energy and stress are their means, and any pair of numbers is in the order of the terminations.", "The slab is bare and stoichiometric. A learned potential (PET-OMat) chose its cut and starting positions, from which r²SCAN relaxed it, with its middle held. A reconstruction may have been missed, and no other thickness was tried.", "The values leave out spin–orbit coupling."], "values": {"mean_surface_energy_J_per_m2": 0.89, "work_function_eV": [3.37, 2.91], "mean_tensile_surface_stress_averaged_over_directions_N_per_m": 0.4, "outer_atoms_move_out_from_slab_middle_A": [{"Mg": -0.27}, {"La": -0.16}]}, "structure": {"cell": {"a": 14.712}, "sites": [["La", "24e", 0.2832, 0, 0], ["Mg", "4a", 0, 0, 0], ["Mg", "24d", 0, 0.25, 0.25], ["Mg", "32f", 0.1239, 0.1239, 0.1239], ["Mg", "32f", 0.328, 0.328, 0.328], ["Sb", "4b", 0.5, 0.5, 0.5]], "relaxed_in": "r²SCAN", "starting_structure": "a measured one from the Crystallography Open Database", "slab": {"atoms": 60, "thickness_A": 17.0, "surface_cell": {"a": 10.4, "b": 10.4, "gamma": 120.0}}}, "ground_state": {"method": "r²SCAN", "program": "dft", "energy_above_hull_meV_per_atom": 0, "magnetic_order": "none"}, "notes_on_the_results": {"notes": ["The cut breaks 19.2 La–Mg (3.48 to 3.71 Å) and 17.1 Mg–Mg (3.01 to 3.25 Å) bonds per nm², besides 3.2 Mg–Mg (3.65 Å) contacts, for the two new faces together.", "Another cut of this face gives 1.01 J/m², as the mean of its two sides."]}, "run_times": {"this_property": ["The learned potential PET-OMat, first guess at the structure, which DFT may not use (30 atoms): 7 s on 4 vCPUs (AMD EPYC).", "The learned potential PET-OMat, screening and relaxations of candidate slabs, 4 runs: from 41 s (at most 112 atoms, 1 face) to 2.4 min (at most 192 atoms, 4 faces) on 16 vCPUs, summing to 5.2 min.", "r²SCAN relaxation in a fixed cell, 6 runs (60 atoms, cell with vacuum): from 44 s (16 k-points, 5 steps) to 4.0 min (12 k-points, 5 steps) on 16 vCPUs, summing to 12 min.", "r²SCAN single point, 9 runs: from 71 s (60 atoms, 36 k-points, cell with vacuum) to 3.9 min (30 atoms, 312 k-points) on 16 vCPUs (Intel Xeon), summing to 23 min.", "Together these used 11 vCPU-hours.", "These runs were for 6 cuts of its faces together."]}}